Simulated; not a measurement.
{"formula": "CsBa2Ta3O10", "space_group": "P4/mmm", "property": "doping limits", "method": {"name": "r²SCAN supercells of the charged native defects, at one k-point, corrected for their size, and set against HSE06's band edges", "program": "VASP 6.6.1, with our DFT code for the band edges and the permittivity, and pydefect 0.10.1 for the correction", "known_error": "Where two crystals' limits differed by 0.75 eV or more, the one with the lower value had reached the higher measured carrier density in 26 of 26 p-type pairs, mostly against three oxides, and 36 of 47 n-type ones, and in wide gaps the limits can be too hopeful by 0.7 eV or more."}, "notes": ["A limit is the Fermi level at which the first of these native defects costs nothing, and says nothing of whether a dopant dissolves or is shallow.", "The remaining notes are on the crystal's structure and ground state.", "The gap in r²SCAN is typically 20 to 30% too narrow, by our tests."], "values": {"host_band_gap_eV": 3.38, "p_type_limit_above_valence_band_eV": 1.62, "n_type_limit_below_conduction_band_eV": null, "growth_for_these_limits": "the best for each doping"}, "structure": {"cell": {"a": 3.963, "c": 15.901}, "sites": [["Cs", "1a", 0, 0, 0], ["Ba", "2g", 0, 0, 0.3566], ["Ta", "1d", 0.5, 0.5, 0.5], ["Ta", "2h", 0.5, 0.5, 0.2109], ["O", "2e", 0, 0.5, 0.5], ["O", "2h", 0.5, 0.5, 0.1001], ["O", "2h", 0.5, 0.5, 0.376], ["O", "4i", 0, 0.5, 0.2357]], "relaxed_in": "r²SCAN", "starting_structure": "a calculated one, made by putting other elements into a structure from the Materials Project or the Crystallography Open Database and relaxing it with the learned potential PET-OMat"}, "ground_state": {"method": "r²SCAN", "program": "our DFT code", "energy_above_hull_meV_per_atom": 0, "magnetic_order": "none"}, "notes_on_the_results": {"notes": ["The limits are from vacancies of Cs, Ba, Ta and O; interstitial Cs, Ba, Ta and O; the antisites O on Cs, O on Ba, O on Ta, Cs on O, Ba on O, Ba on Cs, Ta on O, Ta on Cs, Ta on Ba and Cs on Ba. Of the sites of O, only three were calculated. Net charges are in brackets, with any spin. With its electrons paired, each is taken at its usual charges, or, if it has none, at growing charges of both signs, up to one that is too great for it, and beyond 4 only as far as its ions' full charges lead. Unpaired electrons are tried where one of those states has a level for them. A listed state needn't be the defect's stable one anywhere in the gap, and at a high charge may include carriers that the host traps beside it. The supercell has 128 atoms, and its images lie 11.2 Å apart. There, at one mean-value k-point, away from Γ, VASP relaxed 122 defect structures with PBEsol, and then, with r²SCAN, each defect's best at each charge that it held. A relaxation stops, often at its first step in the second functional, once it is predicted to gain under 4 meV more in the first or 8 meV in the second, and that gain is counted. One that runs out of steps may have up to 50 meV left. The size correction (after Kumagai and Oba) uses a static permittivity of 15 to 35 by axis.", "Aligned by the mean electrostatic potential, HSE06's valence-band top lies 0.73 eV below r²SCAN's, and its conduction-band bottom 0.22 eV above r²SCAN's, whose gap is 2.43 eV with the supercell's settings. These values leave out spin–orbit coupling, which hardly changes the ground state's gap. HSE06 can make a gap this wide too narrow, and both limits too hopeful. In our tests the limits were up to 0.7 eV too hopeful in main-group oxides and nitrides, and the gaps fell shortest in salts, while those of titanates and a tantalate were about right. The chemical potentials are bounded by the crystal's competing phases, calculated in our DFT code with r²SCAN at 0 K, and by O₂ at 1000 K and 1 bar, with free energies from CODATA and the NIST-JANAF tables. Any lower form of its own formula is ignored.", "p-type limit: 1.62 eV, counted from the valence-band top into the gap. With the Fermi level there, Ba on Cs (+) costs nothing. This is in the growth that favours p-type doping most, with chemical potentials, counted from the elements at 0 K, of −2.31 eV for Cs, −5.71 eV for Ba, −8.67 eV for Ta and −1.10 eV for O, in equilibrium with O₂ gas at 1000 K and 1 bar, solid Cs₃Ta₅O₁₄ from the Materials Project and solid Cs₂BaTa₂O₇ from Alexandria. The limit depends on how stable solid Cs₂BaTa₂O₇ really is, for which only a predicted structure was used.", "In that growth, with the Fermi level at the valence-band top, the formation energies, in the order in which the donors would pin it, are −1.62 eV for Ba on Cs (+), −2.86 eV for the O vacancy (2+), −6.33 eV for interstitial Ta (5+), −2.48 eV for interstitial Ba (2+), −4.91 eV for Ba on O (4+), −3.29 eV for Cs on O (3+), −2.64 eV for Ta on Ba (3+), −6.01 eV for Ta on O (7+), −2.26 eV for Ta on O (6+, spin 1/2), −0.33 eV for interstitial Cs (+), −0.30 eV for Ta on Cs (4+), 1.43 eV for Ta on O (5+), 0.95 eV for Ta on Cs (3+, spin 1/2), 1.90 eV for O on Cs (3+), 2.24 eV for O on Cs (2+, spin 1/2), 6.59 eV for Ta on O (4+, spin 1/2), 7.66 eV for Ba on O (3+, spin 1/2), 2.92 eV for O on Cs (+, spin 1), 9.27 eV for Ta on O (3+), 11.04 eV for Ba on O (2+), 12.48 eV for Ta on O (2+, spin 1/2) and 16.50 eV for Ta on O (+). For a lower form of Ta on O (3+) there is only a rough estimate from PBEsol, by which it would pin the Fermi level later. Ba on Cs (+) has 8 O at 2.90 to 3.12 Å, where Cs had 8 O at 3.22 Å.", "n-type limit: not settled, since a calculation gave no energy for the Ta vacancy (5−), which might pin first. The structures that did settle put it at −1.20 eV or more, counted from the conduction-band bottom into the gap. Only with the Fermi level at that value would the Ba vacancy (2−) cost nothing. This is with chemical potentials, counted from the elements at 0 K, of −0.54 eV for Cs, −2.12 eV for Ba, 0.00 eV for Ta and −4.60 eV for O, in equilibrium with elemental Ta, solid Ba₅Ta₄O₁₅ from the Materials Project and solid Cs₂BaTa₂O₇ from Alexandria. The limit depends on how stable solid Cs₂BaTa₂O₇ really is, for which only a predicted structure was used.", "In that growth, with the Fermi level at the conduction-band bottom, the formation energies, in the order in which the acceptors would pin it, are 2.40 eV for the Ba vacancy (2−), 1.45 eV for Cs on Ba (−), 5.93 eV for O on Ba (4−), 4.41 eV for interstitial O (2−), 2.41 eV for the Cs vacancy (−), 7.31 eV for O on Ba (3−, spin 1/2), 12.56 eV for O on Ta (5−), 14.24 eV for O on Ta (4−, spin 1/2), 8.27 eV for O on Ba (2−), 13.57 eV for O on Ta (3−, spin 1), 5.41 eV for interstitial O (−, spin 1/2), 5.66 eV for the Ba vacancy (−, spin 1/2), 15.56 eV for O on Ta (2−, spin 1/2), 7.85 eV for O on Cs (−), 9.71 eV for Ta on O (−, spin 1), 10.07 eV for O on Ba (−, spin 1/2) and 17.79 eV for O on Ta (−, spin 1). Where a defect costs more at a greater charge, by these energies it never takes that charge with the Fermi level in the gap. For O on Cs (3−) and O on Cs (2−) there is only a rough estimate from PBEsol, by which each would pin the Fermi level later. Around the Ba vacancy (2−), its 12 nearest O (at first 2.76 to 3.02 Å away) move about 0.05 Å outwards.", "O on Ba (2+), O on Ba (+), O on Ta (+) and Ta on O (8+) are left out, since each doesn't hold that charge here, and takes electrons from the valence band or from distant atoms. Cs on O (+), O on Ta (7−), O on Ta (6−), Cs on O (−), Ba on O (2−), Ba on O (−), Ta on O (3−) and Ta on O (2−) are left out, since each doesn't hold that charge here, and gives electrons to the conduction band or to distant atoms. Whether a defect holds a charge was tested only in PBEsol or r²SCAN, so a state that is left out might be held with the Fermi level between r²SCAN's band edge and HSE06's. One of the runs for each of O on Cs (+, spin 1), O on Cs (2−), O on Ta (5−) and O on Ta (7−) gave no usable energy, so a cheaper form may have been missed. A hole or an electron in a wide orbital that is made of a band's own states is taken to move with that band's edge from r²SCAN to HSE06. The formation energies above include that change, which is 0.73 eV for the Ba vacancy (−, spin 1/2)."]}, "run_times": {"this_property": ["Our DFT code, HSE06 single point with band energies (16 atoms, 36 k-points, bands at 3 k-points): 77 s on 16 vCPUs (Intel Xeon).", "Our DFT code, r²SCAN single point with band energies (16 atoms, 98 k-points, bands at 4 k-points): 19 s on 4 vCPUs (Intel Xeon).", "Our DFT code, r²SCAN DFPT Γ-point phonons, permittivity and Born charges with their ground state (16 atoms, 64 k-points, further k-points of its own for the field's response): 50 s on 16 vCPUs (Intel Xeon).", "pydefect, finite-size charge corrections, 160 runs: 2 to 5 s each on 4 vCPUs, summing to 7.2 min.", "Its runs, timed or not, include those on the perfect crystal, and any on an element, but not those behind its hull of competing phases."]}}